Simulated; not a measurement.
{"formula": "Sc5MgPt6", "space_group": "Immm", "property": "plasma frequency and Fermi velocity", "method": {"name": "r²SCAN", "program": "The DFT code and BoltzTraP2 26.3.1", "known_error": "In our tests on 28 metals, its plasma frequencies missed the measured ones by 13% in the median and were mostly too high, most of all in the magnets Fe and FeSn, at 1.7 and 2.6 times the measured."}, "notes": ["BoltzTraP2 interpolated the bands from 9786 irreducible k-points. The sums over the Fermi surface are at 300 K, without spin–orbit coupling. The plasma frequency is Drude's, unscreened. All electrons are taken to have one mean free path λ, which isn't calculated. Correlations that make electrons heavier are left out."], "caution": "Some of these results are doubtful; see the notes after them.", "values": {"plasma_frequency_eV": 5.76, "rms_fermi_velocity_1e5_m_per_s": 6.64, "resistivity_times_mean_free_path_1e-16_ohm_m2": 10.4, "lowest_plasma_frequency_eV": 5.34, "highest_plasma_frequency_eV": 6.52, "resistivity_times_mean_free_path_along_best_axis_1e-16_ohm_m2": 8.62, "resistivity_times_mean_free_path_along_worst_axis_1e-16_ohm_m2": 11.7}, "structure": {"cell": {"a": 4.627, "b": 6.506, "c": 13.881}, "sites": [["Sc", "2a", 0, 0, 0], ["Sc", "4i", 0, 0, 0.3385], ["Sc", "4j", 0.5, 0, 0.1671], ["Mg", "2d", 0.5, 0, 0.5], ["Pt", "4h", 0, 0.2579, 0.5], ["Pt", "8l", 0, 0.2465, 0.1701]], "relaxed_in": "r²SCAN", "starting_structure": "a calculated one from the Alexandria database"}, "ground_state": {"method": "r²SCAN", "program": "dft", "energy_above_hull_meV_per_atom": 7, "magnetic_order": "none"}, "notes_on_the_results": {"notes": ["The plasma frequency is 6.52 eV along b, 5.35 along a and 5.34 along c, with a root mean square of 5.76. On their own k-mesh, these sums have 0.50 states per eV and atom at the Fermi level.", "The resistivity times λ is 8.62 × 10⁻¹⁶ Ω m² along b, 11.6 along a and 11.7 along c, with a harmonic mean of 10.4.", "These figures aren't quite converged: between the two densest k-meshes that were used, the lowest, the middle and the highest plasma frequency differ by 0.22, 0.32 and 0.07 eV, and their root mean square by 3%."]}, "run_times": {"this_property": ["r²SCAN single point with band energies, 23 runs (12 atoms, 192 k-points): from 10 s (bands at 66 k-points) to 47 s (bands at 1,087 k-points) on 16 vCPUs (AMD EPYC), summing to 11 min.", "BoltzTraP2, band interpolation and Boltzmann transport, 4 runs (12 atoms, 7 bands): from 6 s (66 irreducible k-points) to 11 s (1,178 irreducible k-points) on 4 vCPUs (AMD EPYC), summing to 33 s.", "BoltzTraP2, band interpolation and Boltzmann transport, 2 runs (12 atoms, 7 bands): 32 s (3,306 irreducible k-points) and 8.0 min (9,786 irreducible k-points) on 32 vCPUs.", "Together these used 7.6 vCPU-hours."]}}